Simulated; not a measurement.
{"formula": "Ba2Bi2O2S3", "space_group": "C2/m", "property": "spin–orbit splittings at the band edges", "method": {"name": "r²SCAN with spin–orbit coupling", "program": "dft", "known_error": "In our tests on 11 semiconductors with no atom heavier than tellurium, r²SCAN's split-off energies were typically 5% under the measured ones (in Carrier and Wei, arXiv:cond-mat/0403409), while its gaps are usually too narrow, and its spin splittings have had only one test against measurement (Sakano et al., arXiv:1205.3005)."}, "notes": ["The bands, and so the gap, were made self-consistent with spin–orbit coupling, with no atom moved.", "The crystal has an inversion, which with time reversal keeps every level twofold, so no band's spins are split.", "Coordinates of k are in the reciprocal axes of the conventional cell.", "The remaining notes are on the crystal's structure and ground state.", "Without spin–orbit coupling, the gap in r²SCAN+rVV10 of a compound of Pb, Bi or Po can be far wider than the real one, as it is in PbTe and Bi₂Te₃.", "With spin–orbit coupling a gap in r²SCAN+rVV10 is usually too narrow, so it needn't be nearer the real one than the gap without."], "structure": {"cell": {"a": 13.59, "b": 4.06, "c": 9.697, "beta": 124.8}, "sites": [["Ba", "4i", 0.0911, 0, 0.3905], ["Bi", "4i", 0.3139, 0, 0.8697], ["O", "4i", 0.3147, 0, 0.6573], ["S", "2a", 0, 0, 0], ["S", "4i", 0.3581, 0, 0.2723]], "relaxed_in": "r²SCAN+rVV10", "starting_structure": "a calculated one, made by putting other elements into a structure from the Materials Project or the Crystallography Open Database and relaxing it with the learned potential PET-OMat"}, "values": {"r²SCAN_gap_without_the_coupling_eV": 1.9, "r²SCAN_gap_with_the_coupling_eV": 1.5, "valence_top_at": "zone-boundary point k = (1, 0, 0)", "conduction_bottom_at": "zone-boundary point k = (1, 0, −0.5)", "valence_spin_splitting_meV": 0, "valence_spin_splitting_coefficient_α_eV_Å": 0, "conduction_spin_splitting_meV": 0, "conduction_spin_splitting_coefficient_α_eV_Å": 0}, "ground_state": {"method": "r²SCAN+rVV10", "program": "dft", "energy_above_hull_meV_per_atom": 0, "magnetic_order": "none"}, "notes_on_the_results": {"notes": ["Without the coupling, the conduction edge at the zone-boundary point k = (1, 0, −0.5) has three levels within 1.22 eV. With it, the second pair of levels there lies 1.24 eV higher than the first, and the third 1.61 eV higher. The closest fit to one threefold level has a split-off energy of 838 meV. That doesn't count as a value, since levels so far apart may be unrelated, and fit by chance.", "Without the coupling, the valence edge isn't a threefold level that lies clear of the other bands, so it gets no split-off energy."]}, "run_times": {"this_property": ["r²SCAN single point, 2 runs (9 atoms): 8 s (48 k-points) and 17 s (200 k-points) on 4 vCPUs (AMD EPYC).", "r²SCAN single point with band energies, 2 runs (9 atoms, 48 k-points): 9 s (bands at 20 k-points) and 18 s (bands at 89 k-points) on 4 vCPUs (AMD EPYC).", "r²SCAN+SOC single point with band energies (9 atoms, 48 k-points, with a search for the band edges over many further k-points): 11 s on 16 vCPUs (AMD EPYC).", "Together these used 6.4 vCPU-minutes."]}}